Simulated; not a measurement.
{"molecule": "C2HF3", "what": "The cross section and rate for the ionisation of trifluoroethylene by electrons, with its polarisability, in the gas", "formula": "C2HF3", "smiles": "FC=C(F)F", "about": "Each species is calculated as one molecule in vacuum, in its lowest form found. Molecules are chosen to fill series, and some have never been made.", "series": ["The ions of fluoroethylenes, in the gas", "The ions of the trifluorovinyl compounds C2F3X, in the gas"], "method": {"structure": "The lowest form found of the neutral, a singlet, from starts that the learned potential OrbMol-v2 proposed. It was relaxed in ωB97X-D3(BJ), in PySCF.", "cross_section": "The binary-encounter-Bethe (BEB) model of Kim and Rudd (Phys. Rev. A 50, 3954), a formula with no fitted constant, on the binding and kinetic energies of Hartree–Fock orbitals from PySCF 2.15.1. Those are in def2-TZVP. The level with the largest share (99%) of the orbital that ωB97X-D3(BJ)'s ion lacks is moved to ωB97M-V's vertical ionisation energy, as is any that lies above that, and the others keep Hartree–Fock's energies, which are often too deep. The rates depend strongly on those levels, so they're rougher than the peak. It's the total over all the ions that a collision gives, but leaves out excitation followed by autoionisation. Orbitals of like energies are listed together.", "on_G₀W₀'s_levels": "The same sum, on ωB97X-D3(BJ)'s orbitals in that basis, with their binding energies from PySCF's G₀W₀ (density-fitted, by analytic continuation), and with no level moved. Each estimates a band of the photoelectron spectrum, without spin–orbit coupling, though beyond about 20 eV a real band often breaks up into satellites. Levels that DFT puts deeper than 40 eV only keep DFT's energies, and are marked so. A level's make-up is Löwdin's, in the free atoms' orbitals.", "dipole_and_polarisability": "ωB97M-V without its VV10 term, in PySCF, with all electrons in x2c-TZVPPall and diffuse functions. The polarisability is the electronic part alone, from the dipole in small static fields."}, "checks_against_measurements": ["On 13 measured peak cross sections of main-group molecules (etchants, CO2 and halides of Si, Ga, Ge and Sn), BEB on Hartree–Fock's levels is off by a mean of 1.54 Å² (20.6%), and it misses the limits that were set beforehand (20% in values, 50% in their differences, and 85% of those with the right sign). Its mean signed error is -9.8%, and its largest is 3.71 Å². Its differences between related molecules are 38% off, and 10 of the 11 that are clearly not zero have the right sign. On those 13, BEB on G₀W₀'s levels is off by 22.7%, and misses the limits too. On 7 more (alcohols, oxides of nitrogen and C2H2), which are too few to judge, the two are off by 12.5% and 20.6%, or 16.1% and 19.5% with a rough value for SiMe4.", "The rates, and the cross sections away from the peak, aren't checked.", "On 240 measured photoelectron bands up to 20 eV, of 50 small closed-shell molecules with no metal (matched in order), G₀W₀ is off by a mean of 0.24 eV (1.6%) and at most 1.0 eV, which passes the limit of 3% that was set beforehand. On 58 measured first bands of closed shells, many with heavy atoms, G₀W₀ is off by a mean of 0.15 eV (1.3%) and at most 0.5 eV, which passes the limit of 3% that was set beforehand. Radicals' aren't checked.", "On 16 measured polarisabilities (of hydrides, halides, three metallocenes and OsO4), ωB97M-V is off by a mean of 0.31 Å³ (3.6%), which passes the limit of 6% that was set beforehand, as do its trends. Its mean signed error is -2.2%, and its largest is 0.93 Å³. Its differences between related molecules are 11% off, and 23 of the 23 that are clearly not zero have the right sign."], "vertical_ionisation_energy_eV": {"ωB97M-V": 10.34, "PBE0-D3(BJ)": 10.32, "r²SCAN-D4": 10.13, "B2GP-PLYP-D3(BJ)": 10.44, "CCSD(T)": 10.62}, "Hartree–Fock_orbitals_[binding_eV,kinetic_eV,electrons]": [[10.8, 50.0, 2, "moved to the ionisation energy"], [16.6, 67.2, 2], [18.5, 92.4, 2], [19.1, 84.0, 6], [19.9, 71.8, 2], [21.2, 71.2, 2], [22.2, 70.7, 4], [24.5, 74.9, 2], [29.5, 58.9, 2], [44.9, 103.1, 4], [46.7, 95.8, 2], [309.9, 436.1, 4], [717.0, 1013.4, 6]], "BEB_cross_section_Å²": {"12 eV": 0.154, "15 eV": 0.429, "20 eV": 0.936, "30 eV": 2.68, "50 eV": 4.83, "70 eV": 5.76, "100 eV": 6.18, "200 eV": 5.65, "500 eV": 3.72, "1000 eV": 2.37}, "its_peak": {"eV": 111, "Å²": 6.21}, "BEB_rate_coefficient_for_Maxwellian_electrons_m³_per_s": {"kT = 2 eV": {"value": 7.2e-17, "with_the_methods'_highest_and_lowest_ionisation_energies": [6.1e-17, 8.2e-17]}, "kT = 3 eV": {"value": 5.9e-16, "with_the_methods'_highest_and_lowest_ionisation_energies": [5.3e-16, 6.5e-16]}, "kT = 5 eV": {"value": 4.2e-15, "with_the_methods'_highest_and_lowest_ionisation_energies": [3.9e-15, 4.4e-15]}, "kT = 10 eV": {"value": 2.7e-14, "with_the_methods'_highest_and_lowest_ionisation_energies": [2.6e-14, 2.8e-14]}}, "on_G₀W₀'s_levels": {"G₀W₀_levels_[binding_eV,kinetic_eV,electrons,make-up]": [[10.5, 58.7, 2, "62% C 2p, 33% F 2p"], [14.9, 76.6, 2, "71% F 2p"], [16.2, 93.5, 2, "98% F 2p"], [16.8, 87.5, 4, "96% F 2p"], [16.9, 79.4, 2, "88% F 2p"], [18.2, 66.8, 2, "59% F 2p, 23% C 2p"], [18.8, 65.7, 2, "68% F 2p, 30% C 2p"], [20.0, 67.3, 2, "58% F 2p, 29% C 2p"], [20.4, 73.9, 2, "68% F 2p"], [22.1, 77.5, 2, "61% F 2p"], [26.0, 60.9, 2, "44% C 2s, 26% C 2p"], [38.8, 103.2, 4, "79% F 2s"], [40.5, 94.8, 2, "72% F 2s"], [283.4, 435.5, 4, "99% C 1s", "DFT's"], [675.1, 1012.8, 6, "100% F 1s", "DFT's"]], "BEB_cross_section_Å²": {"12 eV": 0.119, "15 eV": 0.362, "20 eV": 1.17, "30 eV": 3.31, "50 eV": 5.71, "70 eV": 6.7, "100 eV": 7.12, "200 eV": 6.44, "500 eV": 4.2, "1000 eV": 2.67}, "its_peak": {"eV": 108, "Å²": 7.13}, "BEB_rate_coefficient_for_Maxwellian_electrons_m³_per_s": {"kT = 2 eV": 6.4e-17, "kT = 3 eV": 6e-16, "kT = 5 eV": 4.8e-15, "kT = 10 eV": 3.3e-14}, "agreement": "Its first level, at 10.51 eV, is 2% above ωB97M-V's vertical ionisation energy. Its peak is 15% above that on Hartree–Fock's levels, and its rate at kT = 3 eV is 1% above theirs."}, "in_ωB97M-V": {"dipole_moment_D": 1.28, "mean_polarisability_Å³": 4.32}, "atoms_in_ωB97X-D3(BJ)_Å": "F 0.000 0.000 0.000; C -0.289 1.265 -0.340; C -0.929 1.528 -1.464; F -1.237 2.754 -1.845; F -1.336 0.630 -2.335; H 0.033 2.031 0.350", "run_times": ["ωB97X-D3(BJ) relaxations of a neutral species, with its vibrations, and its single points in four functionals and with spin–orbit coupling, and its ions at that structure, its Hartree–Fock orbitals and its dipole in small fields, in PySCF (6 atoms): 178 s on 4 vCPUs (AMD EPYC).", "ωB97X-D3(BJ) single points of a neutral and its cation, with the neutral's Hartree–Fock orbitals and G0W0 levels, in PySCF (6 atoms): 20 s on 4 vCPUs (AMD EPYC)."]}